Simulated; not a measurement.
{"layers_of": "Al", "formula": "Al", "series": "Only the coverage changes.", "face": "η₂-CuAl(001)", "about": "Part of a network of reactions for the thermal atomic layer deposition of CuAl on itself. The slab was cut from the crystal at rev-vdW-DF2's lattice (a = 12.064, b = 4.085, c = 6.914 Å), and is 11.3 Å thick, with its lowest 70% of atoms held and Al and Cu outermost. That cell is monoclinic, with β = 124.9°. In rev-vdW-DF2 it had the lowest surface energy of 43 endings of 6 low-index faces that aren't polar, each in its smallest cell, at chemical potentials midway between those of the film's equilibria with its two neighbouring solids. In rev-vdW-DF2's tests of this slab with Cl, CO and an adatom, a finer k-mesh than the energies' moved an energy of adsorption by up to 0.02 eV (1.6%), a wider cell (where the site was the same) by 0.01 eV (1.1%), and more held layers by 0.05 eV (3.6%), where the percentages are of those energies' mean size. The film is taken to be this form of the crystal, though it may grow in another, or be amorphous.", "method": "Plane-wave PAW DFT in our DFT code. rev-vdW-DF2 made the structures and vibrations, from starts that learned potentials proposed, and r²SCAN+rVV10, optB88-vdW and RPBE are single points on those structures. optB88-vdW is close kin to rev-vdW-DF2, so their agreement shows little. RPBE has no dispersion, so it binds large fragments too weakly, to the slab and to each other. A star marks what is adsorbed. Energies are electronic, with no zero-point energy unless they say so. PET-MAD ran with D3 dispersion. The slab is Al60Cu55, with its lowest 80 atoms held, in a cell of 1.23 nm² by 27.5 Å, with a dipole correction. Its k-mesh is 2×2 shifted for structures and 3×3 shifted for energies, which are extrapolated from a Gaussian smearing of 0.2 eV. Each energy had a search for lower electronic states. rev-vdW-DF2's also tested for a magnet, and the other methods have spin only where it found one. Each layer is the lowest that was found with every copy whole and touching the slab, and with no atom of the slab over about 1.8 Å from its site. It has to repeat with the cell, so an order that doesn't fit is missed. Copies may not come within bonding distance, of about 1.25 single bonds, except by metal, Si or B atoms, or as bare P. Nothing here tests a layer against breaking up, or against a compound of the film.", "known_errors": ["Against 9 binding energies of H, O and small molecules on Ru, Rh and Ir, derived from measurements, the mean absolute error was 0.33 eV (29% of the mean size) in rev-vdW-DF2, 0.49 (43%) in r²SCAN+rVV10, 0.33 (29%) in optB88-vdW and 0.29 (25%) in RPBE. In rev-vdW-DF2, all of them were too strong. RPBE's error is mostly that of NH₃ and two alkanes, which it binds too weakly or not at all. In rev-vdW-DF2, 7 differences between them of over 0.2 eV (0.61 on average) were 25% off, and 100% had the right sign. So rev-vdW-DF2 missed our pass mark (0.2 eV and 25%, with differences under 50% off and 85% right in sign). Trends between faces are barely tested. No measured case had a halogen, a precursor or a large ligand, or was on Mo or a compound.", "Against the 7 densest layers seen in vacuum on Ru and Rh, the mean absolute error was 0.10 of a layer (17% of the mean size) in rev-vdW-DF2, 0.14 (23%) in r²SCAN+rVV10, 0.10 (17%) in optB88-vdW and 0.08 (14%) in RPBE. Ours end where one more molecule binds by under 30 kT, partly at assumed temperatures, and Cl's and Br's were 56% and 31% too dense in rev-vdW-DF2, though slow sticking may limit the measured ones. Against 2 measured falls of binding with coverage on Ru, the mean absolute error was 0.18 eV (41% of the mean size) in rev-vdW-DF2, 0.15 (34%) in r²SCAN+rVV10, 0.18 (40%) in optB88-vdW and 0.07 (16%) in RPBE. So rev-vdW-DF2 met our pass mark (20% in the layers, and 0.2 eV and 50% in the falls). No measured case was of a large ligand, or on Mo or a compound.", "For 42 random fragments and faces, a search twice as long from another seed differed by 0.010 eV a copy on average over 216 counts (4% of their mean change with coverage), and 0.24 at worst, where no atom of the slab had moved by over 0.8 Å. Where one had, it was 0.037 eV a copy on average over 69 counts (11% of their mean change with coverage), and 0.23 at worst.", "In 54 random cases with no spin in the narrower cells, VASP's r²SCAN+rVV10 gave the changes in a copy's mean energy with coverage within 0.011 eV of this program's on average (2.4% of their mean size), and 0.05 eV at worst."], "search": "At each count the learned potential PET-MAD began 64 to 96 relaxations, of ordered and random arrangements and of changes to the lowest. Another learned potential also ranked the lowest, with short anneals. DFT relaxed up to 4 of each count, and a lower one may exist.", "reaction": "Al(solid) → Al*", "how_to_read": "A further copy's energy is the mean for those added since the row before. Structures have z from the clean slab's highest atom. Only the last listed copy vibrates, with everything else still, and it needn't be a typical one.", "clean_face_in_rev-vdW-DF2": {"sides_Å": [[11.86, 0.0], [-5.73, 10.39]], "repeats_of_its_smallest_cell": 5, "work_function_eV": 4.09, "highest_atoms_Å": "Cu -0.30 7.53 -1.24; Cu -3.82 9.61 -1.24; Cu 3.22 5.45 -1.24; Cu 6.74 3.37 -1.24; Cu 10.25 1.30 -1.24; Cu 7.70 0.99 -1.13; Cu 4.18 3.06 -1.13; Cu 5.49 9.30 -1.13; Cu -2.85 7.22 -1.13; Cu 0.66 5.14 -1.13; Al -1.62 9.31 -0.19; Al 0.59 1.00 -0.19; Al 1.90 7.24 -0.19; Al 5.42 5.16 -0.19; Al 8.94 3.08 -0.19; Cu 0.84 9.46 -0.05; Cu 3.05 1.15 -0.05; Cu 4.36 7.38 -0.05; Cu 7.88 5.30 -0.05; Cu -0.47 3.23 -0.05; Al 5.52 1.32 0.00; Al 2.00 3.39 0.00; Al 3.31 9.63 0.00; Al 6.83 7.55 0.00; Al -1.51 5.47 0.00"}, "layers": [{"copies": 1, "per_nm²": 0.8, "each_further_copy_eV": {"rev-vdW-DF2": 0.15, "r²SCAN+rVV10": 0.38, "optB88-vdW": 0.03, "RPBE": 0.23, "range": "0.35 eV, 177% of their mean size (0.35 eV without RPBE)", "signs": "too near zero to tell"}, "in_rev-vdW-DF2": {"copies_by_their_bonds": {"Al to 3 Al and 2 Cu": 1}, "bonds_to_the_slab_Å": {"Al–Al": "2.61 to 2.63", "Al–Cu": "2.69 to 2.84"}, "mean_bader_charge_e": 0.25, "work_function_eV": 4.27, "largest_move_of_a_slab_atom_Å": 0.4, "the_last_copy's_wavenumbers_cm-1": "193 209 209", "structure_Å": "Al 4.19 3.09 1.52"}}, {"copies": 3, "per_nm²": 2.4, "each_further_copy_eV": {"rev-vdW-DF2": -0.11, "r²SCAN+rVV10": -0.16, "optB88-vdW": -0.13, "RPBE": -0.07, "range": "0.09 eV, 77% of their mean size (0.05 eV without RPBE)", "signs": "agree"}, "mean_of_all_copies_eV": {"rev-vdW-DF2": -0.02, "r²SCAN+rVV10": 0.02, "optB88-vdW": -0.08, "RPBE": 0.03}, "in_rev-vdW-DF2": {"copies_by_their_bonds": {"Al to 3 Al and 2 Cu": 3}, "bonds_to_the_slab_Å": {"Al–Al": "2.60 to 2.85", "Al–Cu": "2.57 to 2.80"}, "to_the_nearest_other_copy_Å": "2.67", "contacts_of_bonding_length_between_copies": {"Al–Al": 2}, "mean_bader_charge_e": 0.18, "work_function_eV": 4.23, "largest_move_of_a_slab_atom_Å": 0.26, "the_last_copy's_wavenumbers_cm-1": "147 188 261", "structure_Å": "Al 3.22 5.45 1.51; Al 0.58 5.10 1.52; Al 4.18 2.96 1.52"}}, {"copies": 5, "per_nm²": 4.1, "each_further_copy_eV": {"rev-vdW-DF2": -0.04, "r²SCAN+rVV10": -0.04, "optB88-vdW": -0.07, "RPBE": 0.01, "range": "0.08 eV, of values near zero (0.03 eV without RPBE)", "signs": "too near zero to tell"}, "mean_of_all_copies_eV": {"rev-vdW-DF2": -0.03, "r²SCAN+rVV10": -0.01, "optB88-vdW": -0.07, "RPBE": 0.02}, "in_rev-vdW-DF2": {"copies_by_their_bonds": {"Al to 3 Al and 2 Cu": 5}, "bonds_to_the_slab_Å": {"Al–Al": "2.59 to 2.96", "Al–Cu": "2.57 to 2.87"}, "to_the_nearest_other_copy_Å": "2.64 to 2.71", "contacts_of_bonding_length_between_copies": {"Al–Al": 4}, "mean_bader_charge_e": 0.19, "work_function_eV": 4.25, "largest_move_of_a_slab_atom_Å": 0.25, "the_last_copy's_wavenumbers_cm-1": "154 188 275", "structure_Å": "Al 6.78 3.35 1.51; Al 3.18 5.47 1.51; Al 4.10 2.93 1.62; Al 0.56 5.14 1.46; Al 7.75 0.89 1.46"}}, {"copies": 8, "per_nm²": 6.5, "each_further_copy_eV": {"rev-vdW-DF2": -0.03, "r²SCAN+rVV10": 0.0, "optB88-vdW": -0.06, "RPBE": 0.03, "range": "0.09 eV, of values near zero (0.06 eV without RPBE)", "signs": "too near zero to tell"}, "mean_of_all_copies_eV": {"rev-vdW-DF2": -0.03, "r²SCAN+rVV10": -0.01, "optB88-vdW": -0.07, "RPBE": 0.02}, "in_rev-vdW-DF2": {"copies_by_their_bonds": {"Al to 3 Al and 2 Cu": 8}, "bonds_to_the_slab_Å": {"Al–Al": "2.63 to 2.94", "Al–Cu": "2.58 to 2.86"}, "to_the_nearest_other_copy_Å": "2.67 to 2.68", "contacts_of_bonding_length_between_copies": {"Al–Al": 6}, "mean_bader_charge_e": 0.24, "work_function_eV": 4.21, "largest_move_of_a_slab_atom_Å": 0.24, "the_last_copy's_wavenumbers_cm-1": "166 215 254", "structure_Å": "Al 3.14 5.57 1.53; Al 10.41 1.27 1.52; Al -0.17 7.47 1.54; Al 6.77 3.42 1.59; Al 1.78 -0.69 1.54; Al 4.11 3.08 1.54; Al 7.75 0.94 1.53; Al -2.84 7.25 1.54"}}, {"copies": 10, "per_nm²": 8.1, "each_further_copy_eV": {"rev-vdW-DF2": -0.04, "r²SCAN+rVV10": -0.03, "optB88-vdW": -0.04, "RPBE": -0.02, "range": "0.02 eV, of values near zero (0.01 eV without RPBE)", "signs": "too near zero to tell"}, "mean_of_all_copies_eV": {"rev-vdW-DF2": -0.03, "r²SCAN+rVV10": -0.01, "optB88-vdW": -0.06, "RPBE": 0.02}, "in_rev-vdW-DF2": {"copies_by_their_bonds": {"Al to 3 Al and 2 Cu": 10}, "bonds_to_the_slab_Å": {"Al–Al": "2.73 to 3.00", "Al–Cu": "2.57 to 2.92"}, "to_the_nearest_other_copy_Å": "2.68", "contacts_of_bonding_length_between_copies": {"Al–Al": 10}, "mean_bader_charge_e": 0.24, "work_function_eV": 4.19, "largest_move_of_a_slab_atom_Å": 0.29, "the_last_copy's_wavenumbers_cm-1": "134 221 241", "structure_Å": "Al 3.20 5.42 1.63; Al 10.23 1.26 1.63; Al -0.32 7.49 1.63; Al 6.71 3.34 1.63; Al 1.89 -0.82 1.62; Al 4.07 2.89 1.65; Al 5.38 9.12 1.65; Al 0.56 4.96 1.65; Al 7.59 0.81 1.65; Al -2.96 7.04 1.65"}}, {"copies": 13, "per_nm²": 10.6, "each_further_copy_eV": {"rev-vdW-DF2": 0.01, "r²SCAN+rVV10": 0.1, "optB88-vdW": -0.04, "RPBE": 0.04, "range": "0.14 eV, of values near zero (0.14 eV without RPBE)", "signs": "differ"}, "mean_of_all_copies_eV": {"rev-vdW-DF2": -0.02, "r²SCAN+rVV10": 0.02, "optB88-vdW": -0.06, "RPBE": 0.02}, "in_rev-vdW-DF2": {"copies_by_their_bonds": {"Al to 3 Al and 2 Cu": 7, "Al to 3 Al and 1 Cu": 3, "Al to 2 Al and 1 Cu": 2, "Al to 1 Cu": 1}, "bonds_to_the_slab_Å": {"Al–Al": "2.70 to 3.16", "Al–Cu": "2.52 to 3.00"}, "to_the_nearest_other_copy_Å": "2.61 to 2.71", "contacts_of_bonding_length_between_copies": {"Al–Al": 18}, "mean_bader_charge_e": 0.18, "work_function_eV": 4.23, "largest_move_of_a_slab_atom_Å": 0.3, "the_last_copy_is_bonded": "Al to 3 Al and 2 Cu", "the_last_copy's_wavenumbers_cm-1": "160 211 258", "structure_Å": "Al 9.17 4.41 2.49; Al 9.00 7.03 1.79; Al -0.40 3.06 3.00; Al 3.24 5.53 1.64; Al 7.52 0.66 1.75; Al -3.90 9.55 1.79; Al 0.59 5.09 1.70; Al 4.10 2.97 1.79; Al 5.31 9.05 1.73; Al 1.91 1.70 2.60; Al 6.80 3.27 1.77; Al -0.23 7.63 1.65; Al -1.72 1.21 1.70"}}, {"copies": 15, "per_nm²": 12.2, "each_further_copy_eV": {"rev-vdW-DF2": 0.04, "r²SCAN+rVV10": 0.05, "optB88-vdW": 0.08, "RPBE": 0.01, "range": "0.07 eV, of values near zero (0.04 eV without RPBE)", "signs": "too near zero to tell"}, "mean_of_all_copies_eV": {"rev-vdW-DF2": -0.01, "r²SCAN+rVV10": 0.02, "optB88-vdW": -0.04, "RPBE": 0.02}, "in_rev-vdW-DF2": {"copies_by_their_bonds": {"Al to 2 Al and 1 Cu": 5, "Al to 3 Al and 2 Cu": 4, "Al to 3 Al and 1 Cu": 4, "Al to 1 Al and 1 Cu": 1, "Al to 1 Cu": 1}, "bonds_to_the_slab_Å": {"Al–Al": "2.72 to 3.17", "Al–Cu": "2.60 to 2.98"}, "to_the_nearest_other_copy_Å": "2.64 to 2.80", "contacts_of_bonding_length_between_copies": {"Al–Al": 30}, "mean_bader_charge_e": 0.15, "work_function_eV": 4.27, "largest_move_of_a_slab_atom_Å": 0.45, "the_last_copy_is_bonded": "Al to 2 Al and 1 Cu", "the_last_copy's_wavenumbers_cm-1": "143 185 208", "structure_Å": "Al -2.82 7.13 1.79; Al 7.94 0.72 1.69; Al 4.02 2.95 1.80; Al -3.93 9.66 1.73; Al -0.09 7.36 1.73; Al 1.50 1.98 2.38; Al 6.78 3.21 1.81; Al 2.42 8.41 2.23; Al 7.02 5.69 2.78; Al 0.25 4.53 2.06; Al 5.15 9.51 1.71; Al 2.86 5.49 1.80; Al -2.52 4.34 2.45; Al 4.78 7.09 2.69; Al -1.30 1.88 2.05"}}, {"copies": 18, "per_nm²": 14.6, "each_further_copy_eV": {"rev-vdW-DF2": 0.09, "r²SCAN+rVV10": 0.11, "optB88-vdW": 0.06, "RPBE": 0.12, "range": "0.06 eV, of values near zero (0.05 eV without RPBE)", "signs": "agree"}, "mean_of_all_copies_eV": {"rev-vdW-DF2": 0.0, "r²SCAN+rVV10": 0.04, "optB88-vdW": -0.02, "RPBE": 0.04}, "in_rev-vdW-DF2": {"copies_by_their_bonds": {"Al to 2 Al and 1 Cu": 5, "Al to 3 Al and 1 Cu": 3, "Al to 3 Al and 2 Cu": 3, "Al to 2 Al": 2, "Al to 1 Al and 1 Cu": 2, "Al to 2 Al and 2 Cu": 1, "no bond to the slab": 1, "Al to 1 Al": 1}, "bonds_to_the_slab_Å": {"Al–Al": "2.69 to 3.14", "Al–Cu": "2.49 to 2.95"}, "to_the_nearest_other_copy_Å": "2.61 to 2.77", "contacts_of_bonding_length_between_copies": {"Al–Al": 46}, "mean_bader_charge_e": 0.14, "work_function_eV": 4.28, "largest_move_of_a_slab_atom_Å": 0.68, "the_last_copy_is_bonded": "Al to 1 Al", "the_last_copy's_wavenumbers_cm-1": "142 185 242", "structure_Å": "Al -1.83 7.88 2.64; Al 8.17 0.73 1.68; Al 4.11 2.89 1.84; Al -3.94 9.37 1.61; Al 0.55 6.63 2.51; Al 1.62 1.63 2.46; Al 6.92 3.57 1.79; Al 2.87 8.18 2.35; Al 7.83 6.43 2.37; Al 0.46 4.02 2.36; Al 5.14 9.49 1.65; Al 3.03 5.42 1.82; Al 9.60 4.33 2.17; Al 5.24 6.85 2.52; Al 10.65 1.82 2.03; Al 0.41 9.38 2.33; Al -1.91 10.67 2.98; Al 6.14 1.59 3.33"}}, {"copies": 20, "per_nm²": 16.2, "mean_of_all_copies_eV": {"rev-vdW-DF2": 0.03, "r²SCAN+rVV10": 0.05, "optB88-vdW": 0.0, "RPBE": 0.05}, "in_rev-vdW-DF2": {"copies_by_their_bonds": {"Al to 2 Al and 1 Cu": 5, "Al to 3 Al and 2 Cu": 4, "Al to 1 Al": 3, "no bond to the slab": 2, "Al to 1 Al and 1 Cu": 2, "Al to 2 Al": 2, "Al to 3 Al and 3 Cu": 1, "Al to 2 Al and 2 Cu": 1}, "bonds_to_the_slab_Å": {"Al–Al": "2.72 to 3.08", "Al–Cu": "2.41 to 2.92"}, "to_the_nearest_other_copy_Å": "2.61 to 2.74", "contacts_of_bonding_length_between_copies": {"Al–Al": 54}, "mean_bader_charge_e": 0.15, "work_function_eV": 4.21, "largest_move_of_a_slab_atom_Å": 1.76, "the_last_copy_is_bonded": "Al to 1 Al", "the_last_copy's_wavenumbers_cm-1": "167 184 245", "structure_Å": "Al 4.11 0.37 2.58; Al 1.83 1.63 3.04; Al -0.31 8.35 2.21; Al 5.41 8.26 2.28; Al 4.03 3.00 1.74; Al 6.69 5.86 2.59; Al 9.60 0.18 0.72; Al -0.63 5.72 2.74; Al 6.82 0.42 2.29; Al 8.88 4.47 3.06; Al -0.57 3.05 2.13; Al 2.64 8.49 1.82; Al 1.80 4.29 2.73; Al 8.95 1.81 2.90; Al 3.95 5.84 2.23; Al 6.76 3.24 1.73; Al -3.95 9.56 1.73; Al 11.33 0.41 2.90; Al -2.84 7.05 1.74; Al 1.65 6.81 3.56"}}, {"copies": 21, "per_nm²": 17.0, "mean_of_all_copies_eV": {"rev-vdW-DF2": 0.04, "r²SCAN+rVV10": 0.06, "optB88-vdW": 0.01, "RPBE": 0.07}, "in_rev-vdW-DF2": {"copies_by_their_bonds": {"Al to 2 Al and 1 Cu": 5, "Al to 1 Al": 5, "Al to 3 Al and 2 Cu": 4, "Al to 1 Al and 1 Cu": 2, "Al to 1 Cu": 2, "Al to 2 Al and 2 Cu": 1, "Al to 3 Al and 1 Cu": 1, "no bond to the slab": 1}, "bonds_to_the_slab_Å": {"Al–Al": "2.65 to 3.14", "Al–Cu": "2.51 to 2.98"}, "to_the_nearest_other_copy_Å": "2.56 to 2.78", "contacts_of_bonding_length_between_copies": {"Al–Al": 61}, "mean_bader_charge_e": 0.12, "work_function_eV": 4.21, "largest_move_of_a_slab_atom_Å": 0.63, "the_last_copy_is_bonded": "no bond to the slab", "the_last_copy's_wavenumbers_cm-1": "95 212 283", "structure_Å": "Al 2.79 2.60 2.36; Al 5.42 3.09 1.36; Al 4.56 0.66 2.26; Al 3.56 5.18 1.50; Al 1.88 -0.08 1.98; Al 7.26 0.91 1.66; Al 6.28 5.52 2.21; Al -2.16 8.60 3.13; Al 0.85 4.69 1.81; Al 0.14 1.98 2.42; Al 1.88 6.75 3.15; Al 7.71 3.40 2.86; Al 0.45 9.13 3.26; Al 7.08 8.04 3.13; Al 8.76 -0.91 3.28; Al -1.58 4.02 2.56; Al -0.37 7.20 1.56; Al 4.49 7.31 2.97; Al 5.35 9.63 1.72; Al -2.96 6.22 2.15; Al 9.51 1.54 3.31"}}], "denser_layers": "With 22 copies PET-MAD's relaxations left no such layer: a copy rose out of contact with the slab (32 starts). DFT didn't try that count. So the last row is where the search ended, and a real layer may saturate before or after it.", "whether_the_methods_agree_on_further_copies": {"margin_eV": 0.05, "on_each_member's_sign": {"agree": 2, "disagree": 0, "too_close_to_tell": 6}, "on_each_pair's_order": {"agree": 14, "disagree": 1, "too_close_to_tell": 13}}, "doubts": ["Some of these results are doubtful; see the notes after them."], "notes_on_the_results": {"doubts": ["With 20 in the cell, atoms of the slab move by up to 1.8 Å, which the listed structures don't show. So those energies include a lifting of atoms or a rebuilding of the face, which wasn't searched for itself. They can lie several eV a cell above the lowest, so no further copy's energy is listed between such a row and the next."]}, "run_times": ["a search for a fragment's layers with the learned potential PET-MAD (140 atoms): 3,744 s on 16 vCPUs (Intel Xeon).", "anneals by molecular dynamics, and relaxations with a learned potential, and not DFT, 10 runs (116 to 136 atoms): 77 to 126 s each on one shared H100.", "relaxations with a learned potential, and not DFT, 10 runs (116 to 136 atoms): 1 to 3 s each on one shared H100.", "rev-vdW-DF2 relaxation of a slab in our DFT code, 38 runs (115 to 136 atoms): 57 to 746 s each on 16 vCPUs (AMD EPYC, Intel Xeon).", "rev-vdW-DF2 single point on a slab in our DFT code, with a search for lower electronic states, 12 runs (115 to 136 atoms): 61 to 1,971 s each on 16 vCPUs (AMD EPYC, Intel Xeon).", "r²SCAN+rVV10 single point on a slab in our DFT code, with a search for lower electronic states, 11 runs (115 to 136 atoms): 171 to 732 s each on 16 vCPUs (AMD EPYC, Intel Xeon).", "optB88-vdW single point on a slab in our DFT code, with a search for lower electronic states, 11 runs (115 to 136 atoms): 63 to 344 s each on 16 vCPUs (AMD EPYC, Intel Xeon).", "RPBE single point on a slab in our DFT code, with a search for lower electronic states, 11 runs (115 to 136 atoms): 43 to 104 s each on 16 vCPUs (AMD EPYC, Intel Xeon).", "rev-vdW-DF2 force constants of an adsorbate by finite differences in our DFT code, 10 runs (116 to 136 atoms): 148 to 516 s each on 16 vCPUs (AMD EPYC, Intel Xeon)."]}